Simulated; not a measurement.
{"material": "amorphous Ga₃₀As₅S₆₅", "family": "infrared chalcogenide glasses", "design": {"base": "S", "second": "As", "second_percent": 5, "third": "Ga", "third_percent": 30, "fourth": null, "fourth_percent": 0}, "nominal_atomic_percent": {"As": 5.0, "Ga": 30.0, "S": 65.0}, "method": "One cell of this glass. A learned potential (a NEP) made a melt of about 100 atoms at 1400 K. The DFT code then cooled it on r²SCAN+rVV10's own forces, from 1200 to 300 K at 14 K/ps under 0.3 GPa, at Γ, with large-core PAW datasets, a cutoff of 300 eV, a smearing of 0.15 eV, steps of 7 fs and a loose convergence of the electrons. It then relaxed the atoms and the volume at 0 K, with its usual datasets. One cell's values scatter about the glass's. The load was chosen to bring six trial glasses near their measured densities when a learned potential cooled them. So fast a quench leaves more disorder than a real glass has, and the composition may really crystallise or unmix. The DFT code calculated the cells in r²SCAN+rVV10 at Γ, without spin. A cell counts as relaxed if no force is over 0.15 eV/Å. A learned potential proposes how the ions follow a strain or a field, and directions in which it slides are pinned. That can leave one cell's modulus a fifth too high. The moduli are Voigt's averages, an upper bound. Neighbours are counted within 0.4 Å of the sum of their covalent radii but not across four-membered rings, and their means are over the atoms. The mean bond length averages each kind of bond's median. The formation energy is from the elements' crystals, in the same build and at the same cutoff but on their own k-meshes, with no correction. The electrons' responses are plain r²SCAN's. ε∞ and the Born charges are by perturbation theory, on a shifted 2×2×2 mesh. The spectrum is the DFT code's, of independent electrons on a 2×2×2 mesh, with the empty bands raised by HSE06's shift. Tauc's line is fitted where α is 100,000 to 400,000 per cm. The index is at 1550 nm, from that spectrum alone. The index leaves out the defects' absorption, below the Tauc gap or under 0.25 eV in r²SCAN. From that cut up to the foot of the range of Tauc's fit, or to 0.2 eV above the cut if that is higher, ε₂ is capped by a curve of Tauc's form, (1 − cut/E)², which is scaled to meet the spectrum there, so that ε₂ falls to zero with no step. That shape is a choice. The cut, and the share of ε₂ that the cap keeps, are the whole glass's. A nearly gapless cell's index can be a fifth from the others'.", "check_against_measurements": "None of these values has been checked against measurements.", "atoms_in_the_cell": {"As": 5, "Ga": 31, "S": 67}, "density_g_per_cm3": 3.213, "youngs_modulus_gpa": null, "mean_coordination": 2.951, "mean_bond_length_angstrom": 2.282, "formation_energy_ev_per_atom": -0.51, "static_dielectric_constant": 10.492, "refractive_index": 2.279, "tauc_gap_ev": null, "bulk_modulus_gpa": null, "shear_modulus_gpa": null, "electronic_dielectric_constant": 5.611, "hse06_gap_between_levels_at_gamma_ev": 2.309, "failures": [], "structure_relaxed_by_dft": {"cubic_cell_side_angstrom": 13.427, "positions_angstrom": {"As": [[12.484, 12.086, 2.573], [5.111, 11.697, 5.126], [7.911, 8.145, 13.044], [12.623, 1.122, 7.014], [6.036, 2.982, 9.846]], "Ga": [[7.323, 1.669, 6.799], [9.12, 13.29, 0.459], [7.123, 0.869, 3.518], [9.611, 2.194, 8.819], [9.049, 9.369, 9.19], [5.698, 10.847, 9.676], [9.704, 3.06, 5.247], [0.28, 1.668, 1.924], [1.811, 10.244, 9.892], [2.634, 9.29, 2.646], [10.739, 8.691, 6.056], [12.671, 3.313, 10.016], [12.112, 5.465, 5.178], [8.792, 11.591, 11.397], [12.549, 3.991, 13.381], [0.312, 6.731, 10.082], [5.279, 6.49, 2.649], [9.753, 10.03, 2.271], [9.322, 6.638, 4.09], [12.451, 8.198, 2.873], [3.819, 11.142, 12.181], [4.425, 7.073, 13.314], [2.603, 4.375, 1.464], [1.967, 6.739, 4.279], [3.356, 7.738, 8.714], [5.643, 0.214, 12.209], [5.197, 8.116, 5.683], [4.196, 1.416, 7.044], [10.444, 5.308, 10.73], [9.363, 3.398, 1.69], [2.215, 12.936, 1.256]], "S": [[0.385, 0.201, 0.196], [12.826, 0.57, 3.687], [9.542, 9.363, 11.521], [13.039, 7.436, 12.075], [2.305, 0.953, 5.897], [10.265, 6.44, 6.243], [7.765, 9.585, 1.274], [10.305, 13.114, 11.991], [10.943, 9.658, 8.052], [3.825, 10.04, 8.617], [0.42, 2.291, 8.423], [9.032, 4.953, 0.053], [0.393, 4.002, 1.927], [2.656, 1.42, 2.565], [0.363, 12.118, 7.555], [9.023, 6.789, 1.011], [10.776, 0.423, 8.078], [1.818, 11.344, 2.838], [3.337, 4.893, 11.468], [7.215, 12.138, 12.969], [5.621, 9.629, 11.709], [8.627, 4.342, 3.661], [8.784, 3.628, 7.263], [9.936, 12.331, 2.406], [6.544, 12.129, 3.427], [11.44, 6.168, 3.065], [0.525, 3.336, 11.802], [6.05, 2.407, 12.023], [10.503, 2.953, 10.753], [5.506, 2.421, 3.942], [8.234, 5.788, 10.656], [6.294, 10.045, 6.103], [12.093, 5.482, 9.102], [4.482, 12.644, 10.497], [4.849, 7.776, 11.186], [11.954, 11.215, 4.712], [8.759, 0.933, 5.161], [3.466, 5.218, 3.44], [7.87, 11.437, 9.236], [4.547, 8.582, 1.619], [5.808, 5.528, 0.709], [1.127, 7.555, 2.246], [11.585, 6.067, 12.664], [7.459, 1.233, 9.123], [5.717, 13.108, 6.884], [3.066, 8.691, 4.853], [6.571, 6.733, 4.427], [2.424, 5.677, 9.797], [5.577, 2.999, 5.932], [12.769, 9.304, 4.958], [2.434, 5.914, 13.084], [0.822, 12.247, 9.549], [7.868, 1.612, 1.429], [0.632, 6.181, 5.951], [11.633, 9.415, 1.246], [4.497, 6.604, 7.221], [3.624, 2.441, 1.006], [2.003, 12.384, 6.311], [1.936, 10.025, 12.124], [7.257, 8.2, 8.573], [4.027, 2.246, 9.149], [9.229, 8.983, 4.308], [11.19, 2.394, 0.87], [7.822, 6.233, 8.686], [4.308, 12.509, 0.483], [1.052, 8.415, 8.673], [11.913, 3.204, 5.22]]}}, "notes_on_the_results": {"why_null": "Values of tauc_gap_ev that aren't known to be sound are left out. Values of youngs_modulus_gpa, bulk_modulus_gpa and shear_modulus_gpa that aren't known to be sound are left out."}, "run_times": ["melt and quench on a learned NEP in LAMMPS, and an anneal on PET-MAD-S 1.6, of which only 4 hot melts are used here, 6 runs (97 to 103 atoms): 1,010 to 1,397 s each on 4 vCPUs (AMD EPYC).", "r²SCAN+rVV10 dynamics in the DFT code, for one of a quench's four stages, 16 runs (97 to 103 atoms): 270 to 423 s each on one H100.", "r²SCAN+rVV10 relaxation, 4 runs (97 to 103 atoms): 37 to 59 s each on 8 vCPUs (AMD EPYC).", "r²SCAN optical spectrum and HSE06 levels in the DFT code, 4 runs (97 to 103 atoms): 55 to 203 s each on 16 vCPUs (AMD EPYC, Intel Xeon).", "r²SCAN+rVV10 elastic constants in the DFT code, with the ions' moves proposed by the learned potential PET-MAD-S 1.6, 4 runs (97 to 103 atoms): 141 to 182 s each on 16 vCPUs (AMD EPYC).", "r²SCAN response to a field in the DFT code, 4 runs (97 to 103 atoms): 15 to 16 s each on one H100.", "r²SCAN+rVV10 force constants in the DFT code, along moves proposed by the learned potential PET-MAD-S 1.6, 4 runs (97 to 103 atoms): 113 to 383 s each on 16 vCPUs (AMD EPYC, Intel Xeon)."]}